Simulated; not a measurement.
{"formula": "MgMnSnF6", "space_group": "P312", "property": "electric field gradients and quadrupole couplings", "method": {"name": "r²SCAN+U (U = 1.7 eV on Mn)", "program": "dft", "known_error": "In our tests on 74 crystals, none a known magnet or with a U, 83 quadrupole couplings lay typically 10% from the measured ones, but small ones can be far off, and in four salts with nearly degenerate d orbitals Fe's Mössbauer splittings were mostly 1.6 to 3 times too large."}, "notes": ["The gradients are for atoms at rest. Vzz is the tensor's principal value of largest size. A coupling is the size of eQVzz/h, for the isotope's tabulated quadrupole moment Q (Stone, IAEA, INDC(NDS)-0833, 2021).", "Spin–orbit coupling is left out, which can move the gradients at and beside Sn. In our tests it moved some heavy elements' by next to nothing, and Bi's in Bi₂Se₃ by over half.", "The gradients are those of the magnetic state, whose order, uneven filling of the orbitals or slight distortion can give a site a gradient or an asymmetry that the structure's symmetry forbids. Where it makes a site's atoms differ, the largest is given. An NQR line leaves out the hyperfine field of that order, which would split it.", "The remaining notes are on the crystal's structure and ground state.", "In our tests on five chlorides and bromides, the gap in r²SCAN with a U was up to 1.5 eV too narrow. We have tested no fluoride, whose gap may be several eV too narrow.", "r²SCAN+U can choose the wrong magnetic order, or give one to a crystal that really has none."], "caution": "The crystal's structure or ground state is in some doubt; see the notes after the results.", "structure": {"cell": {"a": 5.43, "c": 5.032}, "sites": [["Mg", "1a", 0, 0, 0], ["Mn", "1c", "1/3", "2/3", 0], ["Sn", "1f", "2/3", "1/3", 0.5], ["F", "6l", 0.0189, 0.3161, 0.7831]], "relaxed_in": "r²SCAN+U (U = 1.7 eV on Mn)", "starting_structure": "a calculated one from the Alexandria database"}, "values": {"sites": {"Mg": {"Vzz_1e21_V_per_m2": 0.3, "asymmetry": 0.0, "isotope": "25Mg", "quadrupole_coupling_size_MHz": 1.43, "highest_NQR_line_MHz": 0.429}, "Mn": {"Vzz_1e21_V_per_m2": 2.23, "asymmetry": 0.0, "Vzz_axis": "along c", "isotope": "55Mn", "quadrupole_coupling_size_MHz": 17.8, "highest_NQR_line_MHz": 5.34}, "Sn": {"Vzz_1e21_V_per_m2": -0.97, "asymmetry": 0.0}, "F": {"Vzz_1e21_V_per_m2": -4.6, "asymmetry": 0.46}}}, "ground_state": {"method": "r²SCAN+U", "program": "dft", "energy_above_hull_meV_per_atom": 69, "magnetic_order": "ferromagnetic", "kind_of_order_is_decided_in_this_method": false}, "notes_on_the_results": {"notes": ["By Löwdin's projections, Mn's d orbitals hold 5.20 electrons, and dxy + dx²−y² − (dxz + dyz)/2 − dz² is +0.02, with z along the axis of Vzz. These counts move charge from anions to cations, so they compare only between sites with like neighbours, and to about 0.03 electron. A positive imbalance makes Vzz more positive, but uneven p orbitals, which aren't counted, often outweigh it.", "The remaining notes are on the crystal's structure and ground state.", "The magnetic order is undecided, since the lowest states are too close to rank with confidence.", "The gap depends on the order: in r²SCAN+U and on the same k-points, another state, with opposed spins and no net moment, has a gap that is 0.28 eV wider."]}, "run_times": {"this_property": ["r²SCAN+U single point with electric field gradients (9 atoms, 392 k-points, spin-polarised): 40 s on 4 vCPUs (AMD EPYC).", "r²SCAN+U single point (9 atoms, 392 k-points, spin-polarised): 43 s on 4 vCPUs (AMD EPYC).", "Together these used 5.5 vCPU-minutes."]}}